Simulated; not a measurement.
{"formula": "KN2SO2F5", "space_group": "P2_1/m", "property": "one free layer's structure and bands, and the energy to peel it off the crystal", "method": {"name": "r²SCAN+rVV10, with HSE06 for the gap that is marked so", "program": "dft", "known_error": "In our tests its exfoliation energies lay within the wide scatter of measurements for three crystals and 35% under the one measurement for a fourth, the gaps of 11 monolayers were on average a fifth narrower than tunnelling spectra give on a substrate (which itself narrows them), and the ionisation energies of three dichalcogenides were within 0.15 eV of the usual values on a substrate, so that with the narrow gaps their affinities came out 0.4 to 0.6 eV too large, while wide-gap BN's ionisation energy was 1.5 eV too small. Those tests were all without HSE06."}, "notes": ["X lies along the layer's a, and Y along its b.", "Here k is in the reciprocal vectors of the layer's cell.", "The layer's values leave out spin–orbit coupling.", "The shortest contact between the crystal's layers is F–F.", "The layer was relaxed with about 14 Å of vacuum between its images, keeping its symmetry, and wasn't tested for distortions or unstable vibrations. Its cell is converged to about 0.3% by its stress, with any steps made between relaxations in fixed cells.", "The space group and the ground state are the bulk crystal's, as are the sizes of the errors in the later notes, though their warnings about the method hold for the layer too.", "The remaining notes are on the crystal's structure and ground state.", "The gap in r²SCAN+rVV10 is typically 20 to 30% too narrow, by our tests."], "caution": "Some of these results are doubtful; see the notes after them.", "structure": {"free_layer": {"layer_group_in_its_standard_setting": "p2_1/m11", "cell": {"a": 5.103, "b": 5.285, "gamma": 90.0}, "columns": ["element", "x", "y", "height_Å"], "atoms": [["K", 0.0217, 0.75, -1.575], ["K", 0.9782, 0.25, 1.575], ["N", 0.3679, 0.25, -1.742], ["N", 0.549, 0.25, -0.803], ["N", 0.451, 0.75, 0.803], ["N", 0.6321, 0.75, 1.742], ["S", 0.4594, 0.25, -3.38], ["S", 0.5406, 0.75, 3.38], ["O", 0.7909, 0.25, -0.999], ["O", 0.5391, 0.75, -0.364], ["O", 0.4609, 0.25, 0.364], ["O", 0.2091, 0.75, 0.999], ["F", 0.5184, 0.25, -4.936], ["F", 0.242, 0.0366, -3.663], ["F", 0.242, 0.4634, -3.663], ["F", 0.6778, 0.0317, -3.241], ["F", 0.6778, 0.4683, -3.241], ["F", 0.3222, 0.5317, 3.241], ["F", 0.3222, 0.9683, 3.241], ["F", 0.758, 0.5366, 3.663], ["F", 0.758, 0.9634, 3.663], ["F", 0.4816, 0.75, 4.936]], "relaxed_in": "r²SCAN+rVV10"}, "bulk_crystal": {"cell": {"a": 5.091, "b": 5.287, "c": 10.544, "beta": 101.68}, "sites": [["K", "2e", 0.0386, 0.25, 0.1545], ["N", "2e", 0.297, 0.25, 0.8305], ["N", "2e", 0.515, 0.25, 0.9227], ["S", "2e", 0.3283, 0.25, 0.6729], ["O", "2e", 0.4705, 0.25, 0.0352], ["O", "2e", 0.7504, 0.25, 0.9053], ["F", "2e", 0.3313, 0.25, 0.5224], ["F", "4f", 0.0993, 0.0368, 0.643], ["F", "4f", 0.4471, 0.5318, 0.3118]], "relaxed_in": "r²SCAN+rVV10", "starting_structure": "a measured one from the Crystallography Open Database"}}, "values": {"exfoliation_energy_meV_per_Å2": 12.1, "exfoliation_energy_meV_per_atom": 15, "layer_band_gap_eV": 4.16, "layer_gap_is_direct": null, "layer_least_direct_gap_eV": 4.24, "layer_least_direct_gap_at": "a point 0.7 of the way from Γ to Y", "layer_band_gap_hse06_eV": 5.5, "layer_ionisation_energy_eV": 7.59, "layer_electron_affinity_eV": 3.43, "layer_magnetic_order": "none", "layer_thickness_between_outermost_nuclei_Å": 9.87, "layer_strain_when_freed_percent": {"least": 0.0, "greatest": 0.2}, "layer_spacing_in_the_crystal_Å": 10.33, "shortest_contact_between_layers_Å": 2.83}, "ground_state": {"method": "r²SCAN+rVV10", "program": "dft", "energy_above_hull_meV_per_atom": 296, "magnetic_order": "none"}, "notes_on_the_results": {"notes": ["The layer's gap comes out indirect, with its valence top at a point near k = (0.5, 0.4) and its conduction bottom at a point 0.7 of the way from Γ to Y, but by under 0.1 eV, too little for the method to settle.", "In HSE06, by the DFT code, at the same positions and without spin–orbit coupling, the layer's gap is 5.50 eV, direct or nearly so. The crystal's gap in HSE06 is 5.49 eV."]}, "run_times": {"this_property": ["r²SCAN+rVV10 single point, 8 runs (22 atoms): from 6 s (75 k-points) to 9 s (25 k-points, cell with vacuum) on 16 vCPUs (AMD EPYC), summing to 62 s.", "r²SCAN+rVV10 relaxation in a fixed cell, 4 runs (22 atoms, 25 k-points, cell with vacuum): from 11 s (6 steps) to 15 s (5 steps) on 16 vCPUs (AMD EPYC), summing to 53 s.", "r²SCAN+rVV10 single point with band energies, 2 runs (22 atoms, 25 k-points, cell with vacuum): 12 s (bands at 27 k-points) and 19 s (bands at 51 k-points) on 16 vCPUs (AMD EPYC).", "HSE06 single point with band energies, 2 runs (22 atoms, bands at 3 k-points): 28 s (24 k-points) and 33 s (12 k-points, cell with vacuum) on 16 vCPUs.", "Together these used 55 vCPU-minutes."]}}